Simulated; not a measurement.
{"step": "H in the O vacancy → the vacancy + H on a nearby anion, in a cell of charge +1", "site": "a vacancy of O", "place": "7.1 Å into the amorphous HfSiO₄ from interface 1, the upper (001) face of Si under HfSiO₄", "stack": "HfSiO₄ on Si(001)", "series": ["the reactions of one O vacancy (at O206, a vacancy of O) in a stack of HfSiO₄ on Si(001), by the reagent", "the step H in the O vacancy → the vacancy + H on a nearby anion, in a cell of charge +1, at the O vacancy of amorphous HfSiO₄ in a stack of HfSiO₄ on Si(001), by its depth at interface 1, the upper (001) face of Si under HfSiO₄"], "model": "The clean cell has 234 atoms and is 10.9 × 10.9 Å in the plane. It repeats 17 Å of Si and 16 Å of amorphous HfSiO₄, with no vacuum. The cell is a periodic stack of 17 Å of Si(001), at its own r²SCAN lattice in the plane, and 16 Å of amorphous HfSiO₄, of about 5.5 g/cm³. The channel's two faces have 24 Si–O and 4 Si–H bonds, and 2 Si–Si between their own atoms. The film has just enough oxygen to close every shell. The learned potentials NEP89 and PET-MAD melted the film and cooled it over about 160 ps, with restraints that kept the faces' chosen bonds, the layers and a small dipole, and kept it from crystallising. It was chosen from several such quenches for a clean gap and a weak field in the channel, in r²SCAN. r²SCAN made and undid 24 defects in it, to let it settle, and relaxed its atoms and its period. A real interface has many local structures, and this is only one model.", "method": "Plane-wave PAW DFT in our DFT code, with waves that fade out about a cutoff of 510 eV and end at 561, the one k-point (¼, ¼, ¼) and 0.01 eV of Gaussian smearing. A model of springs sketched routes for this step, with its possible partners and the sides from which they meet. A learned potential followed those, and proposed 4 routes. The meta-GGA r²SCAN took a single point at each one's top, and relaxed the ends of each, with all atoms free in a fixed lattice. It ran a climbing-image nudged elastic band of five inner images on 2 of them, and the one with about the lowest top is given, with a preference for the named bonds and for low ends. The screened hybrid HSE06 then relaxed that route's ends and band again. The values in the double range-separated hybrid HISS are single points on HSE06's structures. A charge's periodic images are removed by this study's own solution of Komsa and Pasquarello's model for layered dielectrics. A band edge is the bulk's in the same functional, lined up by the potential in its layer. Every functional's start, top and end were solved with a search for lower electronic states. This is one step at one site of one model, and another mechanism can be lower. The energies have no vibrations, tunnelling or temperature.", "known_errors": "Against 10 measured activation energies of H₂'s reaction with dangling bonds and of the H's loss, with zero-point terms, HSE06 was 0.35 eV off on average (16% of their size). That missed our marks, but beat predicting no change between like cases. The others' mean misses were: HISS 0.36 eV (17%), r²SCAN 0.39 eV (18%). At the Si and Ge of a channel, its barriers counted from H₂ in the gas were on average 0.33 eV too low (21%), and its energies to free an H atom 0.48 eV too high (18%). Some of the measured barriers count from H₂ dissolved in the oxide, which could move that first error by 0.1 eV (6%) either way. Those are all in Si, SiGe, SiC or SiO₂, and no other material's, passivant's or step's energy was checked. In 162 cases drawn at random, a wider search from another seed found a top over 0.1 eV lower in r²SCAN for 11, by up to 1.05 eV (65% of its barrier). In 124 cases, VASP's r²SCAN barrier on the same structures differed by 0.01 eV on average (0.9%).", "notes": ["In r²SCAN another route's end, with the products placed otherwise, lies 1.00 eV under this one's, so the barrier from there is that much higher."], "conventions": "The reaction energy is the end's less the start's. Each is this route's own local minimum, with the reactants or the products side by side, and their lowest form can lie well under it. Atoms keep their numbers in the clean stack, but for added ones and the site's own H, which follow those, and z runs across the layers. Each near atom is given in one periodic image, so a bond may cross the cell's edge. An IAO charge is an atom's charge in our DFT code's intrinsic atomic orbitals. This thin cell's gap is wider than the bulk's, so it can hold a carrier on atoms that it would leave in a thick layer.", "bonds_in_HSE06": {"broken": ["Hf155–H235", "Si201–H235"], "formed": ["Hf155–Si201", "O163–H235"]}, "barrier_eV": {"HSE06": 2.63, "HISS": 2.96, "r²SCAN": 2.56}, "reverse_barrier_eV": {"HSE06": 0.47, "HISS": 0.61, "r²SCAN": 0.35}, "reaction_energy_eV": {"HSE06": 2.15, "HISS": 2.35, "r²SCAN": 2.2}, "agreement_of_the_functionals": {"spread_of_the_barrier": "0.40 eV, or 15% of HSE06's barrier", "all_give_the_reaction_energy_one_sign": true}, "paths": {"HSE06": {"distance_along_it_angstrom": [0.0, 1.04, 2.03, 3.1, 4.15, 5.01, 6.12], "uncorrected_energy_eV": [0.0, 0.09, 0.41, 2.59, 2.19, 2.18, 2.11], "lengths_angstrom": {"Hf155–Si201": [3.56, 3.68, 3.66, 3.51, 3.45, 3.32, 3.18], "Hf155–H235": [2.24, 2.37, 2.47, 2.43, 2.81, 3.33, 3.25], "O163–H235": [2.72, 2.61, 2.32, 1.25, 0.98, 0.96, 0.96], "Si201–H235": [1.51, 1.5, 1.53, 2.32, 2.98, 3.52, 3.7]}}, "r²SCAN": {"distance_along_it_angstrom": [0.0, 1.11, 2.14, 3.18, 4.04, 5.04, 6.11], "uncorrected_energy_eV": [0.0, 0.07, 0.43, 2.53, 2.24, 2.23, 2.17], "lengths_angstrom": {"Hf155–Si201": [3.57, 3.69, 3.64, 3.51, 3.45, 3.28, 3.16], "Hf155–H235": [2.23, 2.37, 2.45, 2.43, 2.75, 3.33, 3.24], "O163–H235": [2.71, 2.6, 2.29, 1.24, 0.99, 0.96, 0.96], "Si201–H235": [1.51, 1.5, 1.54, 2.34, 2.9, 3.54, 3.69]}}}, "hydrogen's_vibrations_in_r²SCAN": {"moving_atoms_with_all_others_held": ["H235"], "harmonic_modes_per_cm": {"start": [861, 922, 2103], "top": ["1212i", 1013, 1148], "end": [460, 754, 3676]}, "zero_point_energy_to_add_eV": {"barrier": {"H": -0.107, "D": -0.076}, "reverse_barrier": {"H": -0.169, "D": -0.12}, "reaction_energy": {"H": 0.062, "D": 0.044}}}, "rates": {"about": "Estimates as (kT/h) exp(−barrier/kT), with any zero-point term above, and with no entropy or tunnelling. They are for atoms that already lie as at that end, so the supply of a reactant isn't in them. A barrier under 0.15 eV has none, nor has a path with no top between its ends, or an end that is held or that lies over a dip. The isotope ratio is from the harmonic partition functions of the modes above. An error of 0.1 eV is a factor of 18 at 125 °C, and of 6 at 400 °C.", "forward at 125 °C": {"log10_per_second": {"HSE06": -19.0, "HISS": -23.2, "r²SCAN": -18.1}, "spread_in_decades": 5.1, "rate_over_that_with_D_for_every_moving_H": 2.6}, "forward at 400 °C": {"log10_per_second": {"HSE06": -5.7, "HISS": -8.2, "r²SCAN": -5.2}, "spread_in_decades": 3.0, "rate_over_that_with_D_for_every_moving_H": 1.9}, "reverse at 125 °C": {"log10_per_second": {"HSE06": 9.1, "HISS": 7.3, "r²SCAN": 10.6}, "spread_in_decades": 3.3, "rate_over_that_with_D_for_every_moving_H": 5.0}, "reverse at 400 °C": {"log10_per_second": {"HSE06": 10.9, "HISS": 9.8, "r²SCAN": 11.8}, "spread_in_decades": 2.0, "rate_over_that_with_D_for_every_moving_H": 2.8}}, "electrons_in_HSE06": {"gap of Si, eV": 1.13, "start": {"iao_charges": {"H235": -0.26, "Si201": 1.58, "Hf155": 1.56, "Hf198": 1.64, "O163": -0.91}}, "top": {"iao_charges": {"H235": 0.16, "Si201": 1.24, "Hf155": 1.5, "Hf198": 1.54, "O163": -0.87}, "localised orbitals over the valence edge of Si": [{"eV": -1.83, "spin": "both", "filling": 1.0, "largest_shares": {"H235": 0.22, "Si201": 0.17, "O142": 0.08, "O163": 0.07}}]}, "end": {"iao_charges": {"H235": 0.44, "Si201": 1.08, "Hf155": 1.44, "Hf198": 1.51, "O163": -0.8}, "localised orbitals over the valence edge of Si": [{"eV": -1.34, "spin": "both", "filling": 1.0, "largest_shares": {"Si201": 0.32, "Hf155": 0.11, "O142": 0.09, "O165": 0.07}}]}}, "ends_in_HSE06": {"start": [{"atom": "H235", "bonds_angstrom": {"Si201": 1.507, "Hf155": 2.243}, "bond_angles_degrees": [142.9]}, {"atom": "Si201", "bonds_angstrom": {"H235": 1.507, "O212": 1.604, "O165": 1.609, "O142": 1.649}, "bond_angles_degrees": [99.0, 107.1, 109.1, 110.5, 113.7, 116.1]}, {"atom": "Hf155", "bonds_angstrom": {"O197": 1.917, "O184": 1.935, "O158": 1.987, "O168": 2.152, "H235": 2.243, "O163": 2.278}}, {"atom": "Hf198", "bonds_angstrom": {"O143": 1.9, "O158": 1.973, "O142": 2.033, "O190": 2.102, "O186": 2.202}}, {"atom": "O163", "bonds_angstrom": {"Si129": 1.594, "Hf224": 2.252, "Hf155": 2.278}, "bond_angles_degrees": [94.0, 94.7, 113.5]}], "end": [{"atom": "H235", "bonds_angstrom": {"O163": 0.961}}, {"atom": "Si201", "bonds_angstrom": {"O165": 1.651, "O212": 1.655, "O142": 1.697, "Hf155": 3.179}, "bond_angles_degrees": [91.0, 107.1, 108.0, 108.5, 109.5, 129.6]}, {"atom": "Hf155", "bonds_angstrom": {"O197": 1.873, "O158": 1.96, "O184": 1.98, "O168": 2.218, "O163": 2.675, "Si201": 3.179}}, {"atom": "Hf198", "bonds_angstrom": {"O143": 1.894, "O158": 2.034, "O142": 2.089, "O190": 2.15, "O186": 2.217}}, {"atom": "O163", "bonds_angstrom": {"H235": 0.961, "Si129": 1.65, "Hf224": 2.507, "Hf155": 2.675}, "bond_angles_degrees": [86.6, 89.7, 109.0, 118.7, 118.8, 124.4]}]}, "near_atoms_in_HSE06_angstrom": {"start": {"H235": [-1.13, -0.2, -0.73], "O163": [0.42, -0.23, 1.5], "Si201": [-1.51, 0.25, -2.12], "Hf155": [-0.54, -2.01, 0.46], "O168": [-1.93, -0.75, 1.51], "O158": [1.17, -2.0, -0.55], "Si129": [1.71, -0.61, 2.36], "Hf198": [1.49, -1.05, -2.25], "O142": [-0.02, 0.19, -2.82], "O212": [-2.18, 1.71, -2.03], "Hf224": [-0.97, -0.28, 3.27], "O167": [2.7, -1.62, 1.7], "O165": [-2.48, -0.87, -2.74], "Si146": [-3.47, -0.3, 1.18], "O229": [0.93, -1.11, 3.72], "O195": [0.18, 1.8, 3.45], "O197": [-1.49, -3.08, -0.82], "O150": [-3.74, -0.09, -0.38], "O161": [2.63, 0.62, 2.96], "O184": [-0.39, -3.22, 1.96], "O166": [2.58, 2.87, 1.51], "O143": [0.98, -2.45, -3.42], "O234": [-1.5, -2.03, 4.0], "Hf218": [2.11, 2.7, 3.35], "Si211": [-0.89, -3.43, 3.49]}, "top, those over 0.1 Å from the start": {"H235": [0.0, 0.0, 0.0], "O163": [0.4, -0.01, 1.18], "Si201": [-1.17, 0.15, -1.99], "Hf155": [-0.47, -2.35, 0.37], "O168": [-1.85, -1.07, 1.24], "O158": [1.29, -2.31, -0.56], "Si129": [1.6, -0.47, 2.18], "O142": [0.1, 0.18, -3.07], "O212": [-1.92, 1.6, -1.93], "Hf224": [-1.19, -0.18, 3.1], "O167": [2.55, -1.57, 1.63], "O165": [-2.2, -1.04, -2.5], "Si146": [-3.32, -0.41, 1.1], "O229": [0.73, -0.97, 3.49], "O195": [0.1, 1.89, 3.31], "O197": [-1.45, -3.48, -0.73], "O150": [-3.83, -0.03, -0.34], "O161": [2.55, 0.7, 2.83], "O184": [-0.39, -3.41, 1.98], "O166": [2.59, 2.98, 1.5], "O234": [-1.63, -1.97, 3.81], "Hf218": [2.05, 2.78, 3.31], "Si211": [-1.01, -3.42, 3.47]}, "end, those over 0.1 Å from the start": {"H235": [0.62, 0.91, 0.96], "O163": [0.6, 0.06, 1.41], "Si201": [-1.33, 0.08, -2.08], "Hf155": [-0.64, -2.0, 0.23], "O168": [-1.83, -0.59, 1.46], "O158": [1.17, -2.16, -0.51], "Si129": [1.82, -0.52, 2.36], "Hf198": [1.36, -1.07, -2.22], "O142": [-0.04, 0.16, -3.17], "O212": [-2.03, 1.58, -1.97], "O167": [2.72, -1.53, 1.63], "O229": [0.92, -1.06, 3.6], "O197": [-1.56, -3.29, -0.77], "O161": [2.71, 0.68, 2.98], "O184": [-0.41, -2.97, 1.94], "Si211": [-0.89, -3.35, 3.43]}}, "other_routes_in_r²SCAN": ["Its start relaxed to quite another structure.", "Its top lies 0.17 eV over the given one's."], "run_times": ["r²SCAN relaxation in our DFT code (234 atoms): 97 s on 16 vCPUs (AMD EPYC).", "r²SCAN single point with a search for lower states in our DFT code, 4 runs (234 atoms): 191 to 847 s each on 16 vCPUs (AMD EPYC, AMD EPYC 9755, Intel Xeon).", "sketches of the reaction's routes from a model of springs: 5 s on 2 vCPUs (AMD EPYC).", "searches for saddles and their ends with a learned potential, and not DFT (234 atoms): 22 s on one shared H100.", "r²SCAN single point in our DFT code, 4 runs (234 atoms): 154 to 183 s each on 16 vCPUs (Intel Xeon).", "r²SCAN relaxation of a reaction's end in our DFT code, 8 runs (234 atoms): 111 to 301 s each on 16 vCPUs (AMD EPYC, AMD EPYC 9755, Intel Xeon).", "r²SCAN elastic band in our DFT code, 2 runs (234 atoms): 693 to 1,837 s each on 16 vCPUs (AMD EPYC, Intel Xeon).", "HSE06 relaxation in our DFT code (234 atoms): 419 s on 16 vCPUs (AMD EPYC).", "HSE06 single point with a search for lower states in our DFT code (234 atoms): 46 s on one H200.", "HSE06 relaxation of a reaction's end in our DFT code, 2 runs (234 atoms): 549 to 734 s each on 16 vCPUs (AMD EPYC, AMD EPYC 9755).", "HSE06 elastic band in our DFT code (234 atoms): 2,358 s on 32 vCPUs (AMD EPYC).", "HSE06 single point with a search for lower states in our DFT code, 3 runs (234 atoms): 826 to 1,052 s each on 32 vCPUs (AMD EPYC).", "HISS single point with a search for lower states in our DFT code, 3 runs (234 atoms): 1,050 to 2,196 s each on 32 vCPUs (AMD EPYC, Intel Xeon).", "HISS single point with a search for lower states in our DFT code (234 atoms): 94 s on one H100.", "r²SCAN displacements of hydrogen in our DFT code, 3 runs (234 atoms): 163 to 554 s each on 16 vCPUs (AMD EPYC, Intel Xeon)."]}